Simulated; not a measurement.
{"formula": "BaGaPaO5", "space_group": "C2/c", "property": "refractive index and optical absorption", "method": {"name": "r²SCAN by independent particles, moved to HSE06's gap, without excitons, local fields, phonons or spin–orbit coupling", "program": "dft", "known_error": "In our tests on 54 crystals with direct gaps over 1.2 eV, it missed the refractive index measured below the gap by 3% on average, while Abbe numbers were about a quarter too high, and absorption near the edge was often only half the measured."}, "notes": ["If p, d or f levels of Pa form a band edge, spin–orbit coupling mixes them, which can brighten a weak or forbidden transition, though not one that parity forbids. r²SCAN misplaces the f levels of Pa, so the transitions from or to them are unreliable.", "The onsets share the error of HSE06's gap. In our three tests on gaps that end in an empty f level, HSE06 without spin–orbit coupling lay 0 to 1.1 eV above the measured optical gap.", "Coordinates of k are in the reciprocal axes of the conventional cell.", "The remaining notes are on the crystal's structure and ground state.", "Few compounds of Pa have been made, so a missing competing phase is likelier than usual.", "Where empty 5f levels set the gap, that in r²SCAN can be far narrower than a hybrid functional's, and we haven't tested it against measurement.", "With spin–orbit coupling a gap in r²SCAN is usually too narrow, so it needn't be nearer the real one than the gap without."], "caution": "Some of these results are doubtful; see the notes after them.", "values": {"refractive_index_at_long_wavelengths": 1.85, "electronic_permittivity": 3.43, "refractive_index_at_589_nm": 1.88, "refractive_index_at_589_nm_by_polarisation": {"at 27° from a": 1.86, "at 50° from c": 1.89, "along b": 1.89}, "birefringence_at_long_wavelengths": 0.037, "birefringence_at_589_nm": 0.038, "abbe_number": 43, "onset_of_direct_absorption_at_1_per_μm_eV": 5.71, "onset_above_band_gap_eV": 0.42, "onset_of_direct_absorption_at_10_per_μm_eV": 6.09, "direct_absorption_at_589_nm_per_μm": 0, "efficiency_of_an_ideal_solar_cell_0.5_μm_thick_by_direct_absorption_percent": 0.0}, "structure": {"cell": {"a": 7.31, "b": 9.894, "c": 7.99, "beta": 112.86}, "sites": [["Ba", "4e", 0, 0.3369, 0.25], ["Ga", "4e", 0, 0.6856, 0.25], ["Pa", "4a", 0, 0, 0], ["O", "4e", 0, 0.0746, 0.25], ["O", "8f", 0.095, 0.2045, 0.6121], ["O", "8f", 0.1911, 0.4323, 0.9035]], "relaxed_in": "r²SCAN", "starting_structure": "a calculated one from the Alexandria database"}, "ground_state": {"method": "r²SCAN", "program": "dft", "energy_above_hull_meV_per_atom": 36, "magnetic_order": "none"}, "notes_on_the_results": {"notes": ["Every transition is moved up by 1.60 eV, which makes the least direct gap 5.32 eV, as in HSE06. The band gap in HSE06 is 5.29 eV, and without phonons nothing is absorbed between the two.", "The transition across r²SCAN's least direct gap, at the zone-boundary point k = (0, 1, 0), is forbidden or nearly so: its Kane energy 2|p|²/m is under 0.01 eV. The first transition at that point whose mean Kane energy is 1 eV or more lies 2.29 eV higher.", "Direct absorption that is under 1 per μm, but can still matter in a thick piece, begins at the least direct gap of 5.32 eV.", "The polarisations' onsets lie close together: their spread, from where one reaches 1 per μm to where all do, is 0.02 eV.", "Up to 12 eV, the mean ε₂, smoothed by 0.1 eV, has peaks of 4.7 at 9.0 eV and 3.6 at 11.7 eV.", "Spin–orbit coupling, which is left out, narrows the least direct gap by 0.29 eV, and may move the onsets by as much."]}, "run_times": {"this_property": ["HSE06 single point with band energies (16 atoms, 3×3×3 k-mesh, bands at 5 k-points): 71 s on 16 vCPUs (AMD EPYC).", "r²SCAN single point with independent-particle optics (16 atoms, 63 k-points, 155 bands, k·p interpolation between the k-points): 2.4 min on 4 vCPUs (Intel Xeon).", "r²SCAN single point with independent-particle optics (16 atoms, 63 k-points, 1 k-point for the optics, 65 empty bands): 50 s on 4 vCPUs (Intel Xeon).", "Together these used 32 vCPU-minutes."]}}